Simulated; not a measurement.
{"material": "amorphous Ge₁₇Sb₈Te₇₅", "nominal_atomic_percent": {"Ge": 17.0, "Sb": 8.0, "Te": 75.0}, "how_its_cells_were_made": "A learned potential (a NEP) cooled 6 melts of about 100 atoms (starting temperature 1200 K) at 0.7 K/ps, under 0.3 GPa, and another, PET-MAD, annealed them. VASP, in r²SCAN+rVV10 without spin, then relaxed each glass's atoms and volume at 0 K. The melts were cooled under a load, which was chosen to bring six trial glasses near their measured densities. So fast a quench leaves more disorder than a real glass has, and the composition may really crystallise or unmix.", "cell": "Number 6 of 6. One cell's values scatter about the glass's.", "atoms_in_the_cell": {"Ge": 17, "Sb": 8, "Te": 75}, "structure": {"method": "A learned potential's quench, last relaxed in r²SCAN+rVV10 by our DFT code.", "cubic_cell_side_angstrom": 15.081, "positions_angstrom": {"Ge": [[2.46, 9.37, 0.12], [12.48, 4.56, 1.77], [7.92, 8.83, 12.43], [11.72, 6.3, 5.38], [14.58, 7.18, 1.26], [13.65, 4.69, 7.89], [5.63, 9.66, 6.91], [4.89, 2.0, 7.92], [8.93, 0.25, 5.39], [6.42, 6.64, 4.42], [9.56, 9.44, 7.92], [2.02, 14.62, 9.23], [12.6, 13.14, 3.98], [5.1, 5.88, 12.34], [8.09, 3.57, 6.5], [8.55, 4.68, 12.12], [0.76, 13.83, 5.93]], "Sb": [[7.88, 3.26, 2.59], [0.62, 10.94, 8.27], [8.65, 1.23, 9.59], [12.96, 8.16, 9.89], [9.13, 12.64, 11.81], [9.16, 11.39, 4.71], [1.36, 2.99, 5.88], [5.58, 14.0, 10.78]], "Te": [[11.27, 3.55, 14.75], [4.83, 7.28, 10.15], [12.18, 7.33, 12.78], [0.64, 14.89, 14.87], [4.14, 9.91, 13.28], [6.94, 10.79, 10.93], [3.69, 3.01, 14.24], [14.0, 10.87, 3.91], [14.71, 10.23, 10.96], [10.31, 13.98, 9.64], [9.62, 9.9, 14.13], [1.95, 12.97, 11.83], [5.74, 11.67, 15.01], [7.98, 11.47, 7.34], [6.79, 3.97, 8.71], [3.12, 7.42, 1.78], [1.17, 2.03, 13.27], [3.31, 4.01, 4.03], [2.65, 5.56, 13.16], [12.16, 3.36, 4.11], [6.43, 1.28, 0.94], [0.15, 8.57, 14.18], [14.48, 15.0, 4.02], [9.0, 5.36, 14.66], [1.66, 8.05, 8.08], [13.39, 4.94, 12.21], [12.03, 7.16, 1.91], [13.69, 13.34, 11.19], [8.81, 13.99, 1.62], [15.01, 4.61, 1.09], [14.69, 11.78, 1.32], [14.25, 13.5, 8.01], [1.9, 11.45, 5.23], [6.63, 14.83, 7.87], [14.68, 5.54, 5.65], [8.0, 7.37, 8.46], [11.4, 0.07, 14.2], [6.6, 2.13, 4.87], [3.98, 1.24, 10.34], [3.26, 8.34, 5.8], [8.84, 5.61, 4.97], [10.4, 3.13, 11.23], [4.72, 5.9, 6.32], [6.38, 9.24, 4.28], [10.99, 12.22, 2.05], [13.81, 2.04, 7.79], [10.98, 13.24, 6.03], [10.18, 2.1, 7.14], [3.37, 12.09, 9.39], [10.43, 1.25, 3.14], [11.18, 9.12, 5.84], [2.48, 8.08, 11.45], [11.09, 10.38, 9.8], [2.6, 4.07, 8.17], [15.02, 5.61, 9.98], [5.98, 5.48, 2.12], [14.08, 8.76, 7.04], [12.32, 12.65, 13.57], [2.82, 0.33, 6.38], [7.74, 9.97, 1.09], [13.32, 1.05, 11.71], [4.48, 12.1, 6.36], [6.52, 7.27, 14.11], [7.13, 13.25, 3.78], [7.71, 0.02, 12.4], [11.28, 5.7, 8.02], [4.41, 0.22, 2.51], [2.3, 2.02, 2.36], [9.37, 7.12, 10.93], [13.42, 0.77, 1.0], [0.33, 1.95, 10.04], [4.06, 13.99, 13.35], [6.08, 3.47, 12.4], [2.34, 11.71, 1.31], [0.89, 8.06, 3.26]]}}, "density": {"method": "The volume that VASP's r²SCAN+rVV10 gave after the learned potential's quench.", "known_error": "It was about 4% under the measured density in 32 chalcogenide glasses and films.", "g_per_cm3": 5.7}, "thermal_conductivity": {"method": "Calculated by the harmonic theory of Allen and Feldman, in r²SCAN+rVV10 without spin, by our plane-wave PAW DFT code. That relaxed the cell's atoms again at its volume, to 0.003 eV/Å, and found its force constants by perturbation theory, at 300 eV and Γ. They were interpolated to 4×4×4 wavevectors. The long-ranged forces of the Born charges are left out in this cell, where the filled and empty levels at that k-point, which may be a defect's, lie within 0.5 eV, and the levels there are smeared by 0.05 eV. A mode's diffusivity sums its couplings to the others by the heat flux, and we gave that sum's delta function a Gaussian's standard deviation of 0.27 meV, which is four spacings of the lower half of the modes. The modes have Bose–Einstein statistics, and the structure is frozen at every temperature. Anharmonicity, the long free paths of sound waves, any electrons' heat and a film's interfaces are left out.", "known_error": "It usually reads low, and it failed its check on changes. For about 35 chalcogenide glasses and films at room temperature, it gave a median of about 0.75 of the measured value, and 0.6 to 1.15 for eight in ten. Most bulk selenides read about 0.7, as did Ge₂Sb₂Te₅, the best-measured film, while one laboratory's films and two Te-rich glasses mostly read high. It followed the changes among bulk Ge–Ga–Se glasses, but among like tellurides it did worse than assuming none. Other temperatures are unchecked, and many such glasses soften or crystallise below 600 K.", "at_300_k_w_per_m_k": 0.145, "along_x_y_and_z_at_300_k_w_per_m_k": [0.158, 0.155, 0.123], "by_temperature_w_per_m_k": {"100 K": 0.138, "150 K": 0.142, "200 K": 0.144, "250 K": 0.145, "300 K": 0.145, "400 K": 0.146, "500 K": 0.146, "600 K": 0.146}}, "run_times": ["r²SCAN+rVV10 relaxation, perturbation theory and Allen–Feldman sums in our DFT code (100 atoms): 3,238 s on 16 vCPUs (AMD EPYC)."]}